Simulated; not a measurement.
{"formula": "Sr2Zn5Si", "space_group": "Cmcm", "property": "Bader charges", "method": {"name": "r²SCAN, with Bader's analysis of the density", "program": "our DFT code", "known_error": "In our tests on over 100 crystals, our DFT code's and VASP's mean charges of an element differed by 0.01 e in the median, and by about 0.3 e at most, in perchlorates, where our DFT code's match a calculation with all the electrons."}, "notes": ["Sites are numbered by element in the order of the structure's list, and are given only where an element's atoms differ by 0.05 e or more.", "A Bader charge is not an oxidation state: in a salt it's usually smaller, and in an alloy it also counts how the atoms share the space.", "Our own script averages the atoms' charges, and gives any maximum of the density on a bond between two like atoms of a non-metal or metalloid to those atoms.", "Electrons between the atoms, as in an electride, count as an atom's unless the density has a maximum there."], "caution": "The crystal's structure or ground state is in some doubt; see the notes after the results.", "values": {"mean_charges_e": {"Sr": 1.34, "Zn": -0.32, "Si": -1.09}, "charges_of_unlike_sites_e": {"Sr1": 1.37, "Sr2": 1.31, "Zn1": -0.15, "Zn2": -0.39, "Zn3": -0.34}, "mean_basin_volumes_Å3": {"Sr": 18.8, "Zn": 20.0, "Si": 30.1}}, "structure": {"cell": {"a": 4.593, "b": 16.314, "c": 8.945}, "sites": [["Sr", "4a", 0, 0, 0], ["Sr", "4c", 0, 0.2047, 0.25], ["Zn", "4c", 0, 0.4088, 0.25], ["Zn", "8f", 0, 0.1848, 0.6086], ["Zn", "8f", 0, 0.3505, 0.5184], ["Si", "4c", 0, 0.5622, 0.25]], "relaxed_in": "r²SCAN", "starting_structure": "a calculated one from the Alexandria database"}, "ground_state": {"method": "r²SCAN", "program": "our DFT code", "energy_above_hull_meV_per_atom": 72, "magnetic_order": "ferromagnetic", "kind_of_order_is_decided_in_this_method": false}, "notes_on_the_results": {"notes": ["The remaining notes are on the crystal's structure and ground state.", "The magnetic order is undecided, since no order with opposed spins was tried. DFT often gives a metal weak moments that the real one lacks, so this one's may not be real."]}, "run_times": {"this_property": ["Our DFT code, r²SCAN single point with Bader charges (16 atoms, 270 k-points, spin-polarised): 49 s on 16 vCPUs (AMD EPYC)."]}}